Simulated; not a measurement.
{"formula": "BiCd2O2(PO4)", "space_group": "Cmc2_1", "property": "electric field gradients and quadrupole couplings", "method": {"name": "r²SCAN", "program": "dft", "known_error": "In our tests on 74 crystals, 83 quadrupole couplings of various elements lay typically 10% from the measured ones, and within 25% four times in five, though small ones can be far off."}, "notes": ["The gradients are for atoms at rest. Vzz is the tensor's principal value of largest size. A coupling is the size of eQVzz/h, for the isotope's tabulated quadrupole moment Q (Stone, IAEA, INDC(NDS)-0833, 2021, and for Bi arXiv:2503.19488). A site's number counts its element's sites in the structure's order. The gradients are calculated with harder PAW data than usual, which can change the gradients at elements other than Bi by about a tenth.", "Spin–orbit coupling is left out, which can move the gradients at and beside Bi. In our tests it moved some heavy elements' by next to nothing, and Bi's in Bi₂Se₃ by over half.", "The remaining notes are on the crystal's structure and ground state.", "With spin–orbit coupling a gap in r²SCAN is usually too narrow, so it needn't be nearer the real one than the gap without."], "caution": "Some of these results are doubtful; see the notes after them.", "structure": {"cell": {"a": 8.534, "b": 11.828, "c": 5.384}, "sites": [["Bi", "4a", 0, 0.0962, 0], ["Cd", "8b", 0.1942, 0.3939, 0.0035], ["P", "4a", 0, 0.3177, 0.5422], ["O", "4a", 0, 0.3261, 0.2536], ["O", "4a", 0, 0.4354, 0.6706], ["O", "8b", 0.1495, 0.2565, 0.6322], ["O", "8b", 0.1557, 0.0016, 0.2587]], "relaxed_in": "r²SCAN", "starting_structure": "a guess, made by putting other elements into another crystal's structure, and relaxing or resizing it with learned potentials"}, "values": {"sites": {"Bi": {"Vzz_1e21_V_per_m2": -38.9, "asymmetry": 0.19, "Vzz_axis": "at 51° to its shortest bond (to O)", "isotope": "209Bi", "quadrupole_coupling_size_MHz": 397, "highest_NQR_line_MHz": 65.9}, "Cd": {"Vzz_1e21_V_per_m2": -8.2, "asymmetry": 0.93}, "P": {"Vzz_1e21_V_per_m2": 0.85, "asymmetry": 0.61}, "O1": {"Vzz_1e21_V_per_m2": 9.43, "asymmetry": 0.43, "isotope": "17O", "quadrupole_coupling_size_MHz": 5.84, "highest_NQR_line_MHz": 1.69}, "O2": {"Vzz_1e21_V_per_m2": 6.99, "asymmetry": 0.43, "isotope": "17O", "quadrupole_coupling_size_MHz": 4.33, "highest_NQR_line_MHz": 1.26}, "O3": {"Vzz_1e21_V_per_m2": 8.12, "asymmetry": 0.37, "isotope": "17O", "quadrupole_coupling_size_MHz": 5.02, "highest_NQR_line_MHz": 1.47}, "O4": {"Vzz_1e21_V_per_m2": -2.75, "asymmetry": 0.93, "isotope": "17O", "quadrupole_coupling_size_MHz": 1.7, "highest_NQR_line_MHz": 0.456}}}, "ground_state": {"method": "r²SCAN", "program": "dft", "energy_above_hull_meV_per_atom": 0, "magnetic_order": "none"}, "notes_on_the_results": {"notes": ["By Löwdin's projections, Bi's p orbital along the axis of Vzz holds 0.69 electrons, and the two across it 0.52 each on average. These counts move charge from anions to cations, so they compare only between sites with like neighbours, and to about 0.03 electron. In our tests an imbalance of under 0.2 electron followed the gradient poorly.", "Where the asymmetry is near 1, Vzz's sign and axis say little.", "The remaining notes are on the crystal's structure and ground state.", "Without spin–orbit coupling, a wide gap in r²SCAN of an oxide of Bi is typically within about 10% of the measured edge of absorption."]}, "run_times": {"this_property": ["r²SCAN single point with electric field gradients (20 atoms, 175 k-points, 800 eV cutoff): 2.2 min on 4 vCPUs (Intel Xeon).", "r²SCAN single point (20 atoms, 175 k-points): 65 s on 4 vCPUs (Intel Xeon).", "Together these used 13 vCPU-minutes."]}}